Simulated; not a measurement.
{"subject": "A step of wet etching: the Si–O bond of SiF₃–OSi(OH)₃, attacked in water by H₃PO₄, with 3 further water molecules", "context": "The cluster is a free molecule that stands for one site of SiO₂, with no lattice to hold it. The etchant is met in hot phosphoric acid. Clusters and etchants are crossed systematically, so this needn't be a workable etch, and one step's rate isn't a film's etch rate.", "cluster_smiles": "O[Si](O)(O)[O:2][Si:1](F)(F)F", "etchant_smiles": "[OH:3]P(O)(O)=O", "numbered_atoms": "1 is the centre, 2 leaves it, and 3 or an atom like it attacks. Protons on N, O, S and halogens are free to move, so the names are of the starting forms.", "total_charge": 0, "method": {"search": "A learned potential (OrbMol-v2), with a correction for the solvent that we fitted to DFT, searched at random for the complexes, intermediates and saddles, with protons passing directly or by way of the other molecules. It kept only paths on which the named etchant breaks the named bond, though a water may bind the centre too, and which leave the cluster's other bonds whole. So an attack by another of the molecules, on another bond or on a capping group may be faster. Most of that search ran on a quicker network that we taught to copy the potential, which then refined the lowest. All structures are closed shells, so no path by way of radicals, or of the solid's own electrons and holes, was searched.", "structures_and_vibrations": "B3LYP-D4 in PySCF, in a C-PCM continuum of water with SMD's radii (but at least 2 Å for metals), then converged the lowest candidates, followed each saddle downhill to both its ends by relaxations in short steps, and gave the vibrations, by differences of its forces. Its basis is def2-SVP on H to F, and def2-TZVP on heavier atoms without the main groups' f functions, with diffuse functions on N, chalcogens and halogens. Every structure, vibration and energy here is from DFT or beyond. ", "energies": "Final energies are single points by PySCF, in the def2-TZVPD basis with density fitting, in SMD's continuum of water at 25 °C, with SMD18's radii for Br and I and at least 2 Å for each metal. Elements past Kr have def2's scalar-relativistic core potentials, and there is no other relativity, no spin–orbit coupling and no counterpoise correction. The second continuum is C-PCM, with 1.2 times the van der Waals radii (1.32 Å for H, and at least 2.4 Å for metals) and no surface tensions. The values in a vacuum are on the same structures. There most ions with two or more negative charges don't bind their last electrons, which only the basis holds in. CCSD(T) is a composite estimate of its basis limit in a vacuum, with ωB97M-V's solvation energy added: Hartree–Fock in quadruple zeta, MP2's correlation extrapolated from triple and quadruple zeta (both by PySCF), and Psi4's DLPNO-CCSD(T) less its local MP2 in triple zeta, with its normal cut-offs, but for a tight one on pairs and looser ones on triples. The bases are jun-cc-pV(n+d)Z for H, B to F and Al to Cl, cc-pwCVnZ for the d block, and aug-cc-pwCVnZ less its highest diffuse shell for the heavier p block, with core potentials from Cu on. The d block's outer cores and the heavier p block's d shells are correlated, and other cores are frozen. On 14 small reactions of ours, the local approximation was 0.014 eV (0.6% of their mean size) from canonical CCSD(T) on average, and at most 0.04 eV (3%), and bound every complex a little too weakly.", "charges_and_bond_orders": "Charges, Wiberg's bond orders (both in intrinsic atomic orbitals) and frontier levels are ωB97M-V's in SMD. Atoms are numbered by their lines in that point's own structure, and angles are in degrees.", "free_energies": "A free energy adds to each method's energy the zero-point and thermal terms of a rigid rotor and harmonic oscillator, with Grimme's free-rotor entropy for soft modes, at 1 mol/L. Each state is the lowest arrangement that was found for it, with no symmetry number or entropy of conformers, so values are for one bond. Changes of conformer and of hydrogen bonds, the moves of protons away from an intermediate's centre or within the reactants' and products' complexes, and a metal's uptake of water are all taken to be fast.", "barriers_and_rates": "The barrier is the largest rise in free energy along the path, from the separate reactants, their complex, or any intermediate that is reached before that rise's top. B3LYP-D4, with estimated thermal terms, judges which minima off the path are so reached. But where such a minimum seemed deep enough to raise the barrier, and its way in lay within about 30 kJ/mol of that top, ωB97M-V at 25 °C settles it for all methods. Every method's barrier is along the path that is lowest by ωB97M-V, which needn't be its own lowest. Rates are Eyring's, with no tunnelling or recrossing. The continuum is that of pure water at 25 °C at every temperature, which is a rough stand-in for a hot or concentrated bath, and its own entropy is counted in the energy. Bringing molecules together costs a gas's entropy here, so a barrier from the separate reactants probably grows too fast with temperature, by roughly 15 kJ/mol in 100 K, and these rates give no reliable activation energy."}, "known_errors": "These calculations missed their check against measurements, in every method. On 31 measured rates of molecules in water, ωB97M-V's barriers are 13 kJ/mol (17%) off on average, which is over a hundredfold in rate. It orders 49 of 53 clearly different pairs of molecules' rates rightly, but its differences are about as far off as the measured ones are large. Against 19 etch rates of Si, Ge and their compounds, each taken as one site's barrier, it's 27 kJ/mol (30%) off, and orders only 16 of 21 clear pairs rightly, so it doesn't predict selectivities. Its 22 activation energies are 30 kJ/mol (51%) too low on average. No molecule tested an oxidation, fluoride's attack on Si, or any bond of Si or Ge but Si–O, and nothing tested HfO₂, ZrO₂, a low-k film or any III–V compound but AlN. For Si–O bonds, ωB97M-V's barriers are 13 kJ/mol (19%) too high on average for four methylsiloxanes with H₃O⁺ and OH⁻, but 30 (30%) too low against six etch rates of silica. In our own tests, three new searches in place of the one, with an earlier and less thorough way of following them up, moved 102 barriers by 4 kJ/mol (6%) on average, 13 of them by over 10, and by at most 26. Converging and vibrating the structures again in a triple-zeta basis on every atom moved 21 smaller cases' barriers by 1.2 kJ/mol (1.4%) on average, and by at most 4. The forces leave out the grid's response. Adding it, on a finer grid, moved 34 structures' free energies by 0.3 kJ/mol on average (0.4% of a typical barrier), and by at most 3.", "separate_reactants": {"about": "The zero of every level is the cluster alone at 1 mol/L, and the etchant together with its waters at 1 mol/L, each in the continuum.", "cluster": {"centre": "Si6", "centre's_charge": 2.16, "centre's_neighbours": [{"atoms": "Si6–O5", "group": "O(Si), which leaves", "length_ang": 1.58, "bond_order": 0.79, "charge": -1.03, "hydrogen_bonds_accepted": 0}, {"atoms": "Si6–F7", "group": "F", "length_ang": 1.584, "bond_order": 0.66, "charge": -0.57, "hydrogen_bonds_accepted": 0, "angle_from_the_leaving_atom": 112}, {"atoms": "Si6–F8", "group": "F", "length_ang": 1.582, "bond_order": 0.67, "charge": -0.57, "hydrogen_bonds_accepted": 0, "angle_from_the_leaving_atom": 111}, {"atoms": "Si6–F9", "group": "F", "length_ang": 1.584, "bond_order": 0.66, "charge": -0.57, "hydrogen_bonds_accepted": 0, "angle_from_the_leaving_atom": 112}], "highest_filled_eV": -11.769, "lowest_empty_eV": 0.443, "imaginary_modes_counted_as_real_per_cm": ["36i"]}, "etchant_with_its_waters": {"molecules": "H₃PO₄ + 3 H₂O", "highest_filled_eV": -11.023, "imaginary_modes_counted_as_real_per_cm": ["14i"]}}, "mechanism": "associative: the centre takes a new group, and the bond breaks afterwards", "lowest_path_found": [{"point": "the reactants' complex", "molecules": "Si₂H₃O₄F₃ + H₃PO₄ + 3 H₂O", "free_energy_at_25_C_kJ_per_mol": {"ωB97M-V": 18.3, "PBE0-D3(BJ)": 12.5, "r²SCAN-D4": 8.0, "LC-ωPBE-D3(BJ)": 19.9, "ωB97M-V in C-PCM": 11.5}, "energy_without_thermal_terms_by_ωB97M-V_kJ_per_mol": -56.7, "centre": "Si6", "centre's_charge": 2.13, "centre's_neighbours": [{"atoms": "Si6–O5", "group": "O(Si), which leaves", "length_ang": 1.577, "bond_order": 0.79, "charge": -1.02, "hydrogen_bonds_accepted": 0}, {"atoms": "Si6–F7", "group": "F", "length_ang": 1.583, "bond_order": 0.66, "charge": -0.56, "hydrogen_bonds_accepted": 0, "angle_from_the_leaving_atom": 114}, {"atoms": "Si6–F8", "group": "F", "length_ang": 1.593, "bond_order": 0.65, "charge": -0.57, "hydrogen_bonds_accepted": 0, "angle_from_the_leaving_atom": 109}, {"atoms": "Si6–F9", "group": "F", "length_ang": 1.584, "bond_order": 0.66, "charge": -0.56, "hydrogen_bonds_accepted": 0, "angle_from_the_leaving_atom": 115}]}, {"point": "saddle 1", "what": "Between the two ends of its descents, Si6–O14 forms and H28 moves from O10 to O17.", "unstable_mode_per_cm": "168i", "that_mode_mostly_changes": ["Si6–O14"], "free_energy_at_25_C_kJ_per_mol": {"ωB97M-V": 18.4, "PBE0-D3(BJ)": 15.9, "r²SCAN-D4": 10.2, "LC-ωPBE-D3(BJ)": 20.2, "ωB97M-V in C-PCM": 14.3}, "energy_without_thermal_terms_by_ωB97M-V_kJ_per_mol": -56.8, "centre": "Si6", "centre's_charge": 2.08, "centre's_neighbours": [{"atoms": "Si6–O5", "group": "O(Si), which leaves", "length_ang": 1.6, "bond_order": 0.75, "charge": -1.02, "hydrogen_bonds_accepted": 0}, {"atoms": "Si6–F7", "group": "F", "length_ang": 1.626, "bond_order": 0.6, "charge": -0.6, "hydrogen_bonds_accepted": 0, "angle_from_the_leaving_atom": 100}, {"atoms": "Si6–F8", "group": "F", "length_ang": 1.597, "bond_order": 0.64, "charge": -0.57, "hydrogen_bonds_accepted": 0, "angle_from_the_leaving_atom": 119}, {"atoms": "Si6–F9", "group": "F", "length_ang": 1.603, "bond_order": 0.63, "charge": -0.57, "hydrogen_bonds_accepted": 0, "angle_from_the_leaving_atom": 119}, {"atoms": "Si6–O14", "group": "O(P)", "length_ang": 2.247, "bond_order": 0.23, "charge": -0.98, "hydrogen_bonds_accepted": 1, "angle_from_the_leaving_atom": 85}], "other_changing_bonds": [{"atoms": "O10–H28", "length_ang": 1.075, "bond_order": 0.57}, {"atoms": "O17–H28", "length_ang": 1.402, "bond_order": 0.26}]}, {"point": "intermediate 1", "what": "an adduct", "molecules": "Si₂H₅PO₈F₃⁻ + H₃O⁺ + 2 H₂O", "free_energy_at_25_C_kJ_per_mol": {"ωB97M-V": 6.7, "PBE0-D3(BJ)": 3.6, "r²SCAN-D4": 0.2, "LC-ωPBE-D3(BJ)": 4.4, "ωB97M-V in C-PCM": 13.9}, "energy_without_thermal_terms_by_ωB97M-V_kJ_per_mol": -74.8, "centre": "Si6", "centre's_charge": 2.02, "centre's_neighbours": [{"atoms": "Si6–O5", "group": "O(Si), which leaves", "length_ang": 1.64, "bond_order": 0.69, "charge": -1.03, "hydrogen_bonds_accepted": 0}, {"atoms": "Si6–F7", "group": "F", "length_ang": 1.672, "bond_order": 0.55, "charge": -0.63, "hydrogen_bonds_accepted": 0, "angle_from_the_leaving_atom": 94}, {"atoms": "Si6–F8", "group": "F", "length_ang": 1.642, "bond_order": 0.58, "charge": -0.59, "hydrogen_bonds_accepted": 1, "angle_from_the_leaving_atom": 117}, {"atoms": "Si6–F9", "group": "F", "length_ang": 1.641, "bond_order": 0.59, "charge": -0.59, "hydrogen_bonds_accepted": 0, "angle_from_the_leaving_atom": 118}, {"atoms": "Si6–O14", "group": "O(P)", "length_ang": 1.795, "bond_order": 0.49, "charge": -0.98, "hydrogen_bonds_accepted": 0, "angle_from_the_leaving_atom": 94}]}, {"point": "saddle 2", "what": "Between the two ends of its descents, Si6–O16 forms.", "unstable_mode_per_cm": "69i", "that_mode_mostly_changes": ["Si6–O16"], "free_energy_at_25_C_kJ_per_mol": {"ωB97M-V": 33.3, "PBE0-D3(BJ)": 33.6, "r²SCAN-D4": 25.7, "LC-ωPBE-D3(BJ)": 30.7, "ωB97M-V in C-PCM": 34.1}, "energy_without_thermal_terms_by_ωB97M-V_kJ_per_mol": -40.0, "centre": "Si6", "centre's_charge": 2.01, "centre's_neighbours": [{"atoms": "Si6–O5", "group": "O(Si), which leaves", "length_ang": 1.661, "bond_order": 0.64, "charge": -1.03, "hydrogen_bonds_accepted": 0}, {"atoms": "Si6–F7", "group": "F", "length_ang": 1.672, "bond_order": 0.55, "charge": -0.63, "hydrogen_bonds_accepted": 0, "angle_from_the_leaving_atom": 91}, {"atoms": "Si6–F8", "group": "F", "length_ang": 1.624, "bond_order": 0.59, "charge": -0.6, "hydrogen_bonds_accepted": 0, "angle_from_the_leaving_atom": 107}, {"atoms": "Si6–F9", "group": "F", "length_ang": 1.667, "bond_order": 0.55, "charge": -0.58, "hydrogen_bonds_accepted": 1, "angle_from_the_leaving_atom": 149}, {"atoms": "Si6–O14", "group": "O(P)", "length_ang": 1.768, "bond_order": 0.52, "charge": -0.97, "hydrogen_bonds_accepted": 0, "angle_from_the_leaving_atom": 90}, {"atoms": "Si6–O16", "group": "OH₂", "length_ang": 2.84, "bond_order": 0.07, "charge": -0.71, "hydrogen_bonds_accepted": 1, "angle_from_the_leaving_atom": 75}]}, {"point": "intermediate 2", "what": "an adduct", "molecules": "Si₂H₈PO₉F₃ + 2 H₂O", "free_energy_at_25_C_kJ_per_mol": {"ωB97M-V": 16.5, "PBE0-D3(BJ)": 20.2, "r²SCAN-D4": 12.8, "LC-ωPBE-D3(BJ)": 13.7, "ωB97M-V in C-PCM": 16.9}, "energy_without_thermal_terms_by_ωB97M-V_kJ_per_mol": -67.3, "centre": "Si6", "centre's_charge": 1.96, "centre's_neighbours": [{"atoms": "Si6–O5", "group": "O(Si), which leaves", "length_ang": 1.711, "bond_order": 0.57, "charge": -1.03, "hydrogen_bonds_accepted": 0}, {"atoms": "Si6–F7", "group": "F", "length_ang": 1.673, "bond_order": 0.53, "charge": -0.64, "hydrogen_bonds_accepted": 0, "angle_from_the_leaving_atom": 93}, {"atoms": "Si6–F8", "group": "F", "length_ang": 1.669, "bond_order": 0.54, "charge": -0.63, "hydrogen_bonds_accepted": 0, "angle_from_the_leaving_atom": 96}, {"atoms": "Si6–F9", "group": "F", "length_ang": 1.71, "bond_order": 0.49, "charge": -0.61, "hydrogen_bonds_accepted": 1, "angle_from_the_leaving_atom": 171}, {"atoms": "Si6–O14", "group": "O(P)", "length_ang": 1.813, "bond_order": 0.45, "charge": -0.96, "hydrogen_bonds_accepted": 0, "angle_from_the_leaving_atom": 90}, {"atoms": "Si6–O17", "group": "OH₂", "length_ang": 1.915, "bond_order": 0.38, "charge": -0.68, "hydrogen_bonds_accepted": 0, "angle_from_the_leaving_atom": 87}]}, {"point": "saddle 3", "what": "Between the two ends of its descents, H23 moves from O13 to O5.", "unstable_mode_per_cm": "164i", "that_mode_mostly_changes": ["O13–H23", "O5–H23"], "free_energy_at_25_C_kJ_per_mol": {"ωB97M-V": 17.4, "PBE0-D3(BJ)": 20.1, "r²SCAN-D4": 10.2, "LC-ωPBE-D3(BJ)": 14.0, "ωB97M-V in C-PCM": 17.9}, "energy_without_thermal_terms_by_ωB97M-V_kJ_per_mol": -59.6, "note": "By ωB97M-V, with the thermal terms, it lies under a neighbouring minimum, and so is no barrier from that side.", "centre": "Si6", "centre's_charge": 1.96, "centre's_neighbours": [{"atoms": "Si6–O5", "group": "OH(Si), which leaves", "length_ang": 1.876, "bond_order": 0.41, "charge": -0.89, "hydrogen_bonds_accepted": 0}, {"atoms": "Si6–F7", "group": "F", "length_ang": 1.68, "bond_order": 0.53, "charge": -0.6, "hydrogen_bonds_accepted": 1, "angle_from_the_leaving_atom": 89}, {"atoms": "Si6–F8", "group": "F", "length_ang": 1.655, "bond_order": 0.55, "charge": -0.63, "hydrogen_bonds_accepted": 0, "angle_from_the_leaving_atom": 176}, {"atoms": "Si6–F9", "group": "F", "length_ang": 1.673, "bond_order": 0.52, "charge": -0.61, "hydrogen_bonds_accepted": 0, "angle_from_the_leaving_atom": 86}, {"atoms": "Si6–O14", "group": "O(P)", "length_ang": 1.753, "bond_order": 0.53, "charge": -0.98, "hydrogen_bonds_accepted": 0, "angle_from_the_leaving_atom": 89}, {"atoms": "Si6–O16", "group": "OH₂", "length_ang": 1.884, "bond_order": 0.41, "charge": -0.69, "hydrogen_bonds_accepted": 0, "angle_from_the_leaving_atom": 87}], "other_changing_bonds": [{"atoms": "O5–H23", "length_ang": 1.112, "bond_order": 0.51}, {"atoms": "O13–H23", "length_ang": 1.322, "bond_order": 0.31}]}, {"point": "intermediate 3", "what": "an adduct", "molecules": "Si₂H₈PO₉F₃ + 2 H₂O", "free_energy_at_25_C_kJ_per_mol": {"ωB97M-V": 18.5, "PBE0-D3(BJ)": 21.8, "r²SCAN-D4": 12.2, "LC-ωPBE-D3(BJ)": 15.6, "ωB97M-V in C-PCM": 19.3}, "energy_without_thermal_terms_by_ωB97M-V_kJ_per_mol": -59.9, "centre": "Si6", "centre's_charge": 1.97, "centre's_neighbours": [{"atoms": "Si6–O5", "group": "OH(Si), which leaves", "length_ang": 1.888, "bond_order": 0.4, "charge": -0.88, "hydrogen_bonds_accepted": 0}, {"atoms": "Si6–F7", "group": "F", "length_ang": 1.679, "bond_order": 0.53, "charge": -0.6, "hydrogen_bonds_accepted": 1, "angle_from_the_leaving_atom": 89}, {"atoms": "Si6–F8", "group": "F", "length_ang": 1.654, "bond_order": 0.56, "charge": -0.62, "hydrogen_bonds_accepted": 0, "angle_from_the_leaving_atom": 177}, {"atoms": "Si6–F9", "group": "F", "length_ang": 1.673, "bond_order": 0.52, "charge": -0.61, "hydrogen_bonds_accepted": 0, "angle_from_the_leaving_atom": 86}, {"atoms": "Si6–O14", "group": "O(P)", "length_ang": 1.748, "bond_order": 0.54, "charge": -0.98, "hydrogen_bonds_accepted": 0, "angle_from_the_leaving_atom": 89}, {"atoms": "Si6–O16", "group": "OH₂", "length_ang": 1.881, "bond_order": 0.41, "charge": -0.69, "hydrogen_bonds_accepted": 0, "angle_from_the_leaving_atom": 87}]}, {"point": "saddle 4", "what": "Between the two ends of its descents, H28 moves from O17 to O15.", "unstable_mode_per_cm": "361i", "that_mode_mostly_changes": ["O17–H28", "O15–H28"], "free_energy_at_25_C_kJ_per_mol": {"ωB97M-V": 40.2, "PBE0-D3(BJ)": 43.1, "r²SCAN-D4": 32.2, "LC-ωPBE-D3(BJ)": 37.0, "ωB97M-V in C-PCM": 42.6}, "energy_without_thermal_terms_by_ωB97M-V_kJ_per_mol": -38.9, "centre": "Si6", "centre's_charge": 1.97, "centre's_neighbours": [{"atoms": "Si6–O5", "group": "OH(Si), which leaves", "length_ang": 1.963, "bond_order": 0.34, "charge": -0.81, "hydrogen_bonds_accepted": 0}, {"atoms": "Si6–F7", "group": "F", "length_ang": 1.674, "bond_order": 0.54, "charge": -0.63, "hydrogen_bonds_accepted": 0, "angle_from_the_leaving_atom": 84}, {"atoms": "Si6–F8", "group": "F", "length_ang": 1.666, "bond_order": 0.54, "charge": -0.63, "hydrogen_bonds_accepted": 0, "angle_from_the_leaving_atom": 89}, {"atoms": "Si6–F9", "group": "F", "length_ang": 1.696, "bond_order": 0.5, "charge": -0.61, "hydrogen_bonds_accepted": 1, "angle_from_the_leaving_atom": 88}, {"atoms": "Si6–O14", "group": "O(P)", "length_ang": 1.758, "bond_order": 0.5, "charge": -0.98, "hydrogen_bonds_accepted": 0, "angle_from_the_leaving_atom": 83}, {"atoms": "Si6–O17", "group": "OH", "length_ang": 1.753, "bond_order": 0.54, "charge": -0.78, "hydrogen_bonds_accepted": 1, "angle_from_the_leaving_atom": 179}], "other_changing_bonds": [{"atoms": "O15–H28", "length_ang": 1.168, "bond_order": 0.46}, {"atoms": "O17–H28", "length_ang": 1.248, "bond_order": 0.38}]}, {"point": "intermediate 4", "what": "an adduct", "molecules": "Si₂H₇PO₉F₃⁻ + H₃O⁺ + H₂O", "free_energy_at_25_C_kJ_per_mol": {"ωB97M-V": 36.3, "PBE0-D3(BJ)": 40.8, "r²SCAN-D4": 29.7, "LC-ωPBE-D3(BJ)": 35.0, "ωB97M-V in C-PCM": 43.4}, "energy_without_thermal_terms_by_ωB97M-V_kJ_per_mol": -45.4, "centre": "Si6", "centre's_charge": 1.96, "centre's_neighbours": [{"atoms": "Si6–O5", "group": "OH(Si), which leaves", "length_ang": 2.039, "bond_order": 0.31, "charge": -0.82, "hydrogen_bonds_accepted": 0}, {"atoms": "Si6–F7", "group": "F", "length_ang": 1.674, "bond_order": 0.54, "charge": -0.63, "hydrogen_bonds_accepted": 0, "angle_from_the_leaving_atom": 83}, {"atoms": "Si6–F8", "group": "F", "length_ang": 1.689, "bond_order": 0.51, "charge": -0.61, "hydrogen_bonds_accepted": 1, "angle_from_the_leaving_atom": 87}, {"atoms": "Si6–F9", "group": "F", "length_ang": 1.666, "bond_order": 0.54, "charge": -0.63, "hydrogen_bonds_accepted": 0, "angle_from_the_leaving_atom": 87}, {"atoms": "Si6–O14", "group": "O(P)", "length_ang": 1.777, "bond_order": 0.5, "charge": -0.98, "hydrogen_bonds_accepted": 0, "angle_from_the_leaving_atom": 84}, {"atoms": "Si6–O17", "group": "OH", "length_ang": 1.73, "bond_order": 0.58, "charge": -0.83, "hydrogen_bonds_accepted": 1, "angle_from_the_leaving_atom": 179}]}, {"point": "saddle 5", "what": "Between the two ends of its descents, Si6–O5 breaks.", "unstable_mode_per_cm": "45i", "that_mode_mostly_changes": ["O5–Si6"], "free_energy_at_25_C_kJ_per_mol": {"ωB97M-V": 40.8, "PBE0-D3(BJ)": 44.6, "r²SCAN-D4": 34.1, "LC-ωPBE-D3(BJ)": 41.8, "ωB97M-V in C-PCM": 48.8}, "energy_without_thermal_terms_by_ωB97M-V_kJ_per_mol": -39.3, "centre": "Si6", "centre's_charge": 1.99, "centre's_neighbours": [{"atoms": "Si6–O5", "group": "OH(Si), which leaves", "length_ang": 2.706, "bond_order": 0.09, "charge": -0.88, "hydrogen_bonds_accepted": 0}, {"atoms": "Si6–F7", "group": "F", "length_ang": 1.653, "bond_order": 0.58, "charge": -0.61, "hydrogen_bonds_accepted": 0, "angle_from_the_leaving_atom": 73}, {"atoms": "Si6–F8", "group": "F", "length_ang": 1.683, "bond_order": 0.53, "charge": -0.61, "hydrogen_bonds_accepted": 1, "angle_from_the_leaving_atom": 84}, {"atoms": "Si6–F9", "group": "F", "length_ang": 1.661, "bond_order": 0.55, "charge": -0.62, "hydrogen_bonds_accepted": 0, "angle_from_the_leaving_atom": 82}, {"atoms": "Si6–O14", "group": "O(P)", "length_ang": 1.737, "bond_order": 0.55, "charge": -0.97, "hydrogen_bonds_accepted": 0, "angle_from_the_leaving_atom": 78}, {"atoms": "Si6–O17", "group": "OH", "length_ang": 1.681, "bond_order": 0.64, "charge": -0.86, "hydrogen_bonds_accepted": 1, "angle_from_the_leaving_atom": 177}]}, {"point": "the products' complex", "molecules": "SiH₄PO₅F₃ + SiH₄O₄ + 2 H₂O", "free_energy_at_25_C_kJ_per_mol": {"ωB97M-V": 16.1, "PBE0-D3(BJ)": 12.6, "r²SCAN-D4": 4.9, "LC-ωPBE-D3(BJ)": 11.8, "ωB97M-V in C-PCM": 16.2}, "energy_without_thermal_terms_by_ωB97M-V_kJ_per_mol": -51.0, "centre": "Si6", "centre's_charge": 2.01, "centre's_neighbours": [{"atoms": "Si6–O5", "group": "OH(Si), which leaves", "length_ang": 3.883, "bond_order": 0, "charge": -0.92, "hydrogen_bonds_accepted": 0}, {"atoms": "Si6–F7", "group": "F", "length_ang": 1.628, "bond_order": 0.62, "charge": -0.59, "hydrogen_bonds_accepted": 0}, {"atoms": "Si6–F8", "group": "F", "length_ang": 1.71, "bond_order": 0.49, "charge": -0.61, "hydrogen_bonds_accepted": 1}, {"atoms": "Si6–F9", "group": "F", "length_ang": 1.678, "bond_order": 0.53, "charge": -0.64, "hydrogen_bonds_accepted": 0}, {"atoms": "Si6–O14", "group": "O(P)", "length_ang": 1.702, "bond_order": 0.58, "charge": -0.96, "hydrogen_bonds_accepted": 0}, {"atoms": "Si6–O17", "group": "OH", "length_ang": 1.663, "bond_order": 0.71, "charge": -0.88, "hydrogen_bonds_accepted": 1}], "imaginary_modes_counted_as_real_per_cm": ["14i"]}], "barrier": {"at_25_C_kJ_per_mol": {"ωB97M-V": 40.8, "PBE0-D3(BJ)": 44.6, "r²SCAN-D4": 34.1, "LC-ωPBE-D3(BJ)": 41.8, "ωB97M-V in C-PCM": 48.8}, "range_over_the_methods_kJ_per_mol": 14.7, "that_range_as_percent_of_ωB97M-V's_barrier": 36, "by_ωB97M-V_it_runs": "from the separate reactants to saddle 5", "its_parts_by_ωB97M-V_kJ_per_mol": {"energy_in_a_vacuum": -78.6, "the_continuum": 39.3, "zero_point_energy": 12.0, "thermal_enthalpy": -8.1, "minus_T_times_entropy": 76.2}, "the_same_rise_by_the_structures'_B3LYP-D4_kJ_per_mol": 33.6}, "rates": [{"celsius": 25, "barrier_by_ωB97M-V_kJ_per_mol": 40.8, "log10_of_the_rate_per_second_with_1_mol_per_L_of_etchant": {"ωB97M-V": 5.6, "PBE0-D3(BJ)": 5.0, "r²SCAN-D4": 6.8, "LC-ωPBE-D3(BJ)": 5.5, "ωB97M-V in C-PCM": 4.2}, "log10_of_the_dilute_rate_constant_from_the_separate_reactants_by_ωB97M-V_L_per_mol_s": 5.6}, {"celsius": 80, "barrier_by_ωB97M-V_kJ_per_mol": 54.4, "log10_of_the_rate_per_second_with_1_mol_per_L_of_etchant": {"ωB97M-V": 4.8, "PBE0-D3(BJ)": 4.3, "r²SCAN-D4": 5.8, "LC-ωPBE-D3(BJ)": 4.7, "ωB97M-V in C-PCM": 3.6}}, {"celsius": 160, "barrier_by_ωB97M-V_kJ_per_mol": 74.3, "log10_of_the_rate_per_second_with_1_mol_per_L_of_etchant": {"ωB97M-V": 4.0, "PBE0-D3(BJ)": 3.6, "r²SCAN-D4": 4.8, "LC-ωPBE-D3(BJ)": 3.9, "ωB97M-V in C-PCM": 3.1}}], "another_path": {"mechanism": "associative: the centre takes a new group, and the bond breaks afterwards", "points": ["the reactants' complex", "saddle 1", "intermediate 1", {"point": "saddle 6", "what": "Between the two ends of its descents, Si6–O5 breaks, H28 moves from O12 to O17 and H29 moves from O15 to O5.", "unstable_mode_per_cm": "131i", "that_mode_mostly_changes": ["O5–Si6"], "free_energy_at_25_C_kJ_per_mol": {"ωB97M-V": 63.7, "PBE0-D3(BJ)": 60.2, "r²SCAN-D4": 52.8, "LC-ωPBE-D3(BJ)": 63.5, "ωB97M-V in C-PCM": 71.0}, "energy_without_thermal_terms_by_ωB97M-V_kJ_per_mol": -10.1, "centre": "Si6", "centre's_charge": 2.09, "centre's_neighbours": [{"atoms": "Si6–O5", "group": "OH(Si), which leaves", "length_ang": 2.294, "bond_order": 0.21, "charge": -0.89, "hydrogen_bonds_accepted": 0}, {"atoms": "Si6–F7", "group": "F", "length_ang": 1.592, "bond_order": 0.65, "charge": -0.57, "hydrogen_bonds_accepted": 0, "angle_from_the_leaving_atom": 79}, {"atoms": "Si6–F8", "group": "F", "length_ang": 1.617, "bond_order": 0.61, "charge": -0.6, "hydrogen_bonds_accepted": 0, "angle_from_the_leaving_atom": 175}, {"atoms": "Si6–F9", "group": "F", "length_ang": 1.592, "bond_order": 0.65, "charge": -0.56, "hydrogen_bonds_accepted": 0, "angle_from_the_leaving_atom": 80}, {"atoms": "Si6–O14", "group": "O(P)", "length_ang": 1.609, "bond_order": 0.73, "charge": -0.98, "hydrogen_bonds_accepted": 0, "angle_from_the_leaving_atom": 85}], "other_changing_bonds": [{"atoms": "O5–H29", "length_ang": 1.023, "bond_order": 0.65}, {"atoms": "O12–H28", "length_ang": 1.378, "bond_order": 0.27}, {"atoms": "O15–H29", "length_ang": 1.551, "bond_order": 0.18}, {"atoms": "O17–H28", "length_ang": 1.081, "bond_order": 0.55}]}, "the products' complex"], "barrier_at_25_C_kJ_per_mol": {"ωB97M-V": 63.7, "PBE0-D3(BJ)": 60.2, "r²SCAN-D4": 52.8, "LC-ωPBE-D3(BJ)": 63.5, "ωB97M-V in C-PCM": 71.0}}, "net_reaction": {"about": "That bond's reaction with the neutral reagent, between separate molecules in the continuum with no explicit water, each at 1 mol/L but for water, which is pure. Against eight measured equilibria, ωB97M-V's net reactions are 28 kJ/mol (109%) too favourable for the four in which HF replaces a borate's OH, and 6 (47%) off on average for the rest.", "smiles": "O=P(O)(O)O + O[Si](O)(O)O[Si](F)(F)F >> O=P(O)(O)O[Si](F)(F)F + O[Si](O)(O)O", "free_energy_at_25_C_kJ_per_mol": {"ωB97M-V": 23.7, "PBE0-D3(BJ)": 23.8, "r²SCAN-D4": 23.9, "LC-ωPBE-D3(BJ)": 24.0, "CCSD(T)": 24.0, "ωB97M-V in C-PCM": 25.8}, "energy_without_thermal_terms_by_ωB97M-V_kJ_per_mol": 24.8}, "other_saddles_or_held_points": {"about": "These are the structures' own B3LYP-D4 energies, with no thermal terms, above the reactants' complex. None is on the paths above.", "list": [{"between": ["the products' complex", "an adduct"], "is_a_saddle": true, "energy_kJ_per_mol": 38.9, "changing_bonds_ang": ["O–Si 2.34"]}, {"between": ["the products' complex", "intermediate 2"], "is_a_saddle": true, "energy_kJ_per_mol": 40.9, "changing_bonds_ang": ["O–Si 2.90"]}, {"between": ["intermediate 1", "an adduct"], "is_a_saddle": true, "energy_kJ_per_mol": 50.3, "changing_bonds_ang": ["O–H 1.76"]}, {"between": ["the products' complex", "intermediate 3"], "is_a_saddle": true, "energy_kJ_per_mol": 52.0, "changing_bonds_ang": ["O–Si 2.42", "O–H 1.34", "O–H 1.10"]}]}, "starts_in_the_search": 9887, "series": ["Si–OSi(OH)₃, with OH or F on the centre, in which what changes is the number of F groups on the centre", "SiF–OSi(OH)₃, with F or OSi(OH)₃ on the centre, in which what changes is the number of OSi(OH)₃ groups on the centre", "SiF₃ bound to another Si through O, in which what changes is the group that leaves", "SiF₃ bound to a glass's dopant through O, in which what changes is the group that leaves", "MF₃–OM(OH)₃, in which what changes is the element M", "MF₃–OSi(OH)₃, in which what changes is the element M", "SiF₃–OSi(OH)₃ with each etchant"], "structures_ang": {"the separate cluster": ["O -0.281 1.280 1.276", "Si -0.908 -0.029 0.536", "O -2.305 0.234 -0.246", "O -1.263 -1.268 1.523", "O 0.275 -0.456 -0.522", "Si 1.671 -0.263 -1.237", "F 1.926 1.240 -1.670", "F 1.758 -1.148 -2.545", "F 2.882 -0.685 -0.307", "H -0.795 1.749 1.951", "H -2.367 0.950 -0.896", "H -0.592 -1.604 2.136"], "the reactants' complex": ["O -3.447 1.635 -0.373", "Si -1.923 1.071 -0.271", "O -1.430 0.943 -1.803", "O -1.814 -0.314 0.587", "O -1.004 2.136 0.579", "Si 0.204 3.094 0.911", "F 0.930 2.752 2.276", "F -0.350 4.572 1.120", "F 1.276 3.231 -0.246", "O 1.809 -2.002 0.995", "P 1.484 -0.578 1.567", "O 2.442 -0.433 2.815", "O 0.104 -0.616 2.306", "O 1.593 0.503 0.553", "O 1.099 0.143 -2.037", "O -1.789 -2.611 -0.619", "O 0.846 -2.454 -1.383", "H -3.993 1.684 0.426", "H -0.489 0.667 -1.980", "H -1.874 -1.205 0.105", "H 1.461 -2.206 0.062", "H 3.393 -0.439 2.609", "H -0.688 -0.494 1.688", "H 1.719 0.575 -2.643", "H 1.410 0.340 -1.114", "H -0.872 -2.636 -0.986", "H -2.377 -2.660 -1.388", "H 1.296 -3.119 -1.927", "H 0.985 -1.578 -1.828"], "saddle 1": ["O -3.342 1.573 -0.127", "Si -1.810 1.033 -0.238", "O -1.402 0.891 -1.799", "O -1.749 -0.387 0.576", "O -0.812 2.060 0.551", "Si 0.595 2.680 0.993", "F 0.149 4.206 1.336", "F 1.677 3.034 -0.126", "F 1.171 2.324 2.445", "O 2.013 -1.831 0.730", "P 1.550 -0.554 1.455", "O 2.647 -0.406 2.577", "O 0.212 -0.800 2.238", "O 1.429 0.641 0.548", "O 1.177 0.227 -2.148", "O -1.785 -2.671 -0.786", "O 0.906 -2.394 -1.414", "H -3.585 2.411 -0.548", "H -0.459 0.677 -2.030", "H -1.839 -1.241 0.067", "H -0.056 -2.529 -1.246", "H 2.553 0.378 3.147", "H -0.611 -0.656 1.669", "H 1.488 0.454 -1.241", "H 1.773 0.671 -2.770", "H -2.401 -2.714 -1.536", "H -1.985 -3.454 -0.247", "H 1.521 -2.095 -0.189", "H 0.976 -1.530 -1.885"], "intermediate 1": ["O -3.348 1.569 0.100", "Si -1.842 0.975 -0.101", "O -1.544 0.800 -1.690", "O -1.823 -0.473 0.678", "O -0.763 1.960 0.610", "Si 0.823 2.295 0.854", "F 0.589 3.950 0.898", "F 1.770 2.474 -0.476", "F 1.379 2.351 2.396", "O 1.805 -1.876 1.047", "P 1.395 -0.627 1.755", "O 2.447 -0.347 2.902", "O 0.023 -0.746 2.519", "O 1.313 0.569 0.796", "O 1.089 0.326 -2.338", "O -1.545 -2.611 -0.962", "O 1.002 -2.084 -1.344", "H -3.544 2.464 -0.216", "H -0.618 0.636 -1.991", "H -1.798 -1.291 0.117", "H 0.020 -2.310 -1.261", "H 2.336 0.513 3.347", "H -0.767 -0.688 1.898", "H 1.598 0.974 -1.817", "H 1.378 0.430 -3.259", "H -2.106 -2.565 -1.755", "H -1.704 -3.491 -0.582", "H 1.365 -2.021 -0.375", "H 1.071 -1.158 -1.751"], "saddle 2": ["O 0.851 2.185 3.731", "Si 0.051 1.229 2.682", "O -0.283 -0.242 3.329", "O -1.297 2.055 2.228", "O 0.781 0.954 1.290", "Si 1.691 0.168 0.144", "F 2.698 -0.454 1.325", "F 2.744 1.247 -0.458", "F 2.003 -1.214 -0.736", "O -1.490 0.931 -2.603", "P -1.063 0.795 -1.173", "O -1.443 2.143 -0.455", "O -1.840 -0.355 -0.438", "O 0.443 0.499 -1.064", "O 0.650 -2.338 -2.837", "O -0.227 -1.738 1.013", "O -0.458 -0.586 -4.273", "H 1.597 1.822 4.233", "H -0.705 -0.321 4.198", "H -1.909 2.450 2.866", "H -0.902 0.093 -3.587", "H -1.440 2.144 0.542", "H -1.274 -0.977 0.132", "H -0.021 -2.927 -2.454", "H 1.088 -1.909 -2.071", "H -0.332 -1.525 1.964", "H -0.156 -2.701 0.939", "H 0.018 -1.319 -3.695", "H 0.227 -0.110 -4.775"], "intermediate 2": ["O -3.694 -0.683 -1.610", "Si -2.374 -0.052 -0.884", "O -2.669 -0.188 0.740", "O -2.218 1.569 -1.143", "O -1.014 -0.711 -1.390", "Si 0.420 -1.481 -0.861", "F 0.579 -2.334 -2.291", "F -0.346 -2.735 -0.070", "F 1.968 -2.022 -0.375", "O 1.212 1.828 1.231", "P 0.540 0.519 1.747", "O -0.862 0.870 2.340", "O 1.407 0.027 2.927", "O 0.389 -0.509 0.669", "O 0.363 2.359 -1.166", "O 3.071 -1.692 2.105", "O 1.379 -0.042 -1.684", "H -3.657 -0.900 -2.554", "H -2.984 -1.037 1.089", "H -2.942 2.164 -0.896", "H 0.886 2.147 0.324", "H -1.628 0.480 1.812", "H 0.590 3.162 -1.661", "H -0.620 2.245 -1.209", "H 3.972 -1.346 2.000", "H 2.743 -1.856 1.192", "H 1.018 0.886 -1.569", "H 2.145 -0.656 2.648", "H 2.324 -0.013 -1.460"], "saddle 3": ["O -1.058 -3.364 0.574", "Si -1.677 -1.878 0.767", "O -1.555 -1.293 2.294", "O -3.197 -2.013 0.219", "O -0.770 -0.783 -0.090", "Si -0.976 1.079 -0.170", "F -1.428 0.943 -1.782", "F -1.130 2.727 -0.143", "F -2.536 0.827 0.378", "O 2.371 0.751 -2.446", "P 1.892 0.323 -1.029", "O 3.131 0.645 -0.133", "O 1.453 -1.126 -0.967", "O 0.724 1.223 -0.573", "O 2.146 1.114 2.272", "O -0.475 1.114 1.646", "O 0.304 0.837 -3.980", "H -0.201 -3.594 0.962", "H -2.142 -1.598 3.002", "H -3.720 -1.199 0.153", "H 1.608 0.756 -3.132", "H 2.877 0.801 0.829", "H 0.218 -1.091 -0.496", "H 2.438 1.957 2.658", "H 2.330 0.443 2.952", "H -0.410 0.865 -3.310", "H 0.501 1.136 1.863", "H -0.868 0.372 2.167", "H 0.149 0.023 -4.485"], "intermediate 3": ["O -1.069 -3.371 0.575", "Si -1.687 -1.885 0.765", "O -1.567 -1.296 2.289", "O -3.201 -2.011 0.204", "O -0.770 -0.792 -0.091", "Si -0.969 1.084 -0.167", "F -1.431 0.945 -1.775", "F -1.126 2.730 -0.135", "F -2.526 0.822 0.387", "O 2.370 0.760 -2.451", "P 1.899 0.324 -1.031", "O 3.137 0.670 -0.140", "O 1.481 -1.126 -0.962", "O 0.724 1.220 -0.576", "O 2.150 1.119 2.275", "O -0.462 1.106 1.644", "O 0.295 0.831 -3.978", "H -0.218 -3.606 0.975", "H -2.154 -1.600 2.999", "H -3.716 -1.192 0.123", "H 1.605 0.760 -3.133", "H 2.886 0.817 0.823", "H 0.193 -1.097 -0.480", "H 2.430 1.966 2.661", "H 2.344 0.449 2.953", "H -0.415 0.861 -3.304", "H 0.515 1.130 1.861", "H -0.857 0.367 2.167", "H 0.141 0.014 -4.477"], "saddle 4": ["O -0.004 -1.259 -2.597", "Si -0.349 -2.224 -1.366", "O 1.031 -2.630 -0.590", "O -1.061 -3.599 -1.851", "O -1.417 -1.499 -0.272", "Si -1.291 0.104 0.854", "F -2.895 -0.228 1.199", "F -0.790 -0.849 2.125", "F -1.781 1.016 -0.489", "O 2.680 -0.542 -0.250", "P 1.801 0.630 0.345", "O 1.965 1.845 -0.647", "O 2.287 1.031 1.696", "O 0.352 0.142 0.231", "O 0.596 1.830 3.445", "O 0.062 1.416 -2.441", "O -1.190 1.543 1.849", "H 0.059 -0.267 -2.552", "H 1.004 -3.221 0.180", "H -1.832 -3.578 -2.439", "H 2.178 -1.393 -0.373", "H 1.345 1.784 -1.432", "H -2.288 -1.922 -0.163", "H 1.372 1.568 2.839", "H 0.712 2.767 3.677", "H -0.134 1.935 -3.237", "H -0.715 1.497 -1.848", "H -0.308 1.725 2.714", "H -1.388 2.376 1.394"], "intermediate 4": ["O 0.494 0.962 -2.277", "Si 1.857 0.381 -1.606", "O 1.968 -1.232 -1.704", "O 3.185 1.040 -2.263", "O 1.830 0.807 0.022", "Si 0.965 -0.138 1.609", "F 2.432 0.195 2.343", "F 1.602 -1.568 0.976", "F 0.376 1.356 2.056", "O -1.430 1.703 -0.526", "P -1.740 0.317 0.167", "O -2.456 -0.604 -0.888", "O -2.669 0.542 1.313", "O -0.399 -0.370 0.494", "O -1.225 -0.830 -3.243", "O -2.048 -0.265 3.610", "O 0.236 -0.919 2.969", "H -0.101 0.321 -2.756", "H 1.836 -1.709 -0.860", "H 3.150 1.916 -2.677", "H -0.717 1.631 -1.215", "H -1.994 -0.728 -1.768", "H 2.563 1.363 0.340", "H -1.780 -0.600 -4.007", "H -0.849 -1.704 -3.444", "H -2.024 0.476 4.241", "H -2.382 0.103 2.697", "H -1.030 -0.566 3.400", "H 0.350 -1.881 3.001"], "saddle 5": ["O 0.487 1.004 -2.295", "Si 1.939 0.503 -1.722", "O 2.067 -1.121 -1.679", "O 3.170 0.994 -2.673", "O 1.999 1.151 -0.215", "Si 0.857 -0.256 1.794", "F 2.373 0.176 2.293", "F 1.551 -1.579 1.021", "F 0.309 1.250 2.235", "O -1.333 1.743 -0.503", "P -1.689 0.383 0.202", "O -2.407 -0.545 -0.838", "O -2.613 0.634 1.348", "O -0.360 -0.332 0.557", "O -1.218 -0.873 -3.184", "O -2.226 -0.337 3.602", "O 0.167 -1.061 3.099", "H -0.080 0.340 -2.767", "H 1.843 -1.537 -0.825", "H 3.165 1.898 -3.024", "H -0.635 1.630 -1.212", "H -1.951 -0.696 -1.720", "H 2.864 1.312 0.193", "H -1.790 -0.705 -3.950", "H -0.831 -1.752 -3.332", "H -2.248 0.359 4.284", "H -2.449 0.104 2.665", "H -1.252 -0.663 3.512", "H 0.290 -2.022 3.133"], "the products' complex": ["O -0.470 -0.441 -2.643", "Si 0.138 -1.894 -2.171", "O 1.682 -1.607 -1.681", "O 0.247 -2.966 -3.393", "O -0.703 -2.528 -0.942", "Si -1.566 0.765 0.928", "F -2.352 1.358 -0.368", "F -2.152 -0.791 0.526", "F -0.955 2.290 1.267", "O 2.346 -0.676 0.686", "P 1.471 0.585 0.956", "O 1.854 1.730 0.012", "O 1.749 1.003 2.400", "O 0.005 0.144 0.723", "O -0.021 0.941 4.134", "O 0.658 1.985 -2.127", "O -2.226 0.685 2.452", "H -1.402 -0.361 -2.899", "H 2.357 -1.370 -2.337", "H -0.552 -3.257 -3.857", "H 2.177 -1.094 -0.214", "H 1.326 1.838 -0.925", "H -1.206 -1.926 -0.349", "H 0.060 0.151 4.694", "H 0.988 0.954 3.156", "H -0.062 2.626 -2.019", "H 0.220 1.123 -2.341", "H -0.896 0.859 3.682", "H -2.717 -0.127 2.649"], "saddle 6": ["O -1.371 1.924 -2.934", "Si -0.352 1.009 -2.054", "O 1.009 1.864 -1.643", "O -0.052 -0.285 -2.973", "O -0.922 0.543 -0.589", "Si -2.165 -1.289 0.016", "F -2.659 -0.213 1.080", "F -3.150 -2.500 0.438", "F -2.676 -1.084 -1.477", "O 1.177 -3.518 0.678", "P 0.845 -2.089 0.064", "O 1.494 -1.108 1.011", "O 1.179 -2.004 -1.385", "O -0.742 -2.001 0.259", "O -0.485 2.026 1.468", "O 0.088 -0.034 3.119", "O 2.435 1.076 0.387", "H -1.626 2.801 -2.614", "H 1.504 2.342 -2.326", "H 0.430 -1.011 -2.489", "H 0.868 -4.270 0.144", "H 1.913 1.434 -0.406", "H -0.292 1.351 2.171", "H 0.694 0.130 3.857", "H -1.295 2.475 1.756", "H 2.269 1.681 1.133", "H 0.623 -0.514 2.445", "H 2.021 0.111 0.644", "H -0.764 1.151 0.218"]}, "run_times": ["search by a learned potential (OrbMol-v2) plus a model of solvation (29 atoms): 950 s on 32 vCPUs (AMD EPYC).", "convergence of saddles, with the descents to their ends, by B3LYP-D4 in C-PCM water, in PySCF, 12 runs (29 atoms): 167 to 5,537 s each on 16 vCPUs (AMD EPYC, Intel Xeon).", "relaxation of the lowest candidates by B3LYP-D4 in C-PCM water, in PySCF, 8 runs (29 atoms): 63 to 887 s each on 16 vCPUs (AMD EPYC, Intel Xeon).", "vibrations by B3LYP-D4 in C-PCM water, in PySCF, 12 runs (29 atoms): 858 to 1,069 s each on 32 vCPUs (AMD EPYC, Intel Xeon).", "search by a learned potential (OrbMol-v2) plus a model of solvation, 3 runs (11 to 17 atoms): 78 to 428 s each on 16 vCPUs (Intel Xeon).", "relaxation of the lowest candidates by B3LYP-D4 in C-PCM water, in PySCF, 5 runs (8 to 17 atoms): 57 to 437 s each on 4 vCPUs (AMD EPYC).", "vibrations by B3LYP-D4 in C-PCM water, in PySCF, 3 runs (11 to 17 atoms): 85 to 212 s each on 16 vCPUs (AMD EPYC).", "search by a learned potential (OrbMol-v2) plus a model of solvation, 2 runs (8 to 9 atoms): 161 to 208 s each on 4 vCPUs (AMD EPYC).", "vibrations by B3LYP-D4 in C-PCM water, in PySCF, 2 runs (8 to 9 atoms): 62 to 79 s each on 4 vCPUs (AMD EPYC).", "def2-TZVPD single points in PySCF, in four functionals in SMD water, and in ωB97M-V also in C-PCM and a vacuum, 12 runs (29 atoms): 860 to 1,609 s each on 8 vCPUs (AMD EPYC, Intel Xeon).", "def2-TZVPD single points in PySCF, in four functionals in SMD water, and in ωB97M-V also in C-PCM and a vacuum, 5 runs (8 to 17 atoms): 118 to 238 s each on 4 vCPUs (AMD EPYC, Intel Xeon)."]}